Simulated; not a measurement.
{"formula": "KBaAsO4", "space_group": "Pnma", "property": "electric field gradients and quadrupole couplings", "method": {"name": "r²SCAN", "program": "dft", "known_error": "In our tests on 74 crystals, 83 quadrupole couplings of various elements lay typically 10% from the measured ones, and within 25% four times in five, though small ones can be far off."}, "notes": ["The gradients are for atoms at rest. Vzz is the tensor's principal value of largest size. A coupling is the size of eQVzz/h, for the isotope's tabulated quadrupole moment Q (Stone, IAEA, INDC(NDS)-0833, 2021). A site's number counts its element's sites in the structure's order.", "The remaining notes are on the crystal's structure and ground state.", "The gap in r²SCAN is typically 20 to 30% too narrow, by our tests."], "caution": "Some of these results are doubtful; see the notes after them.", "structure": {"cell": {"a": 7.787, "b": 5.875, "c": 10.334}, "sites": [["K", "4c", 0.1635, 0.25, 0.0796], ["Ba", "4c", 0.4947, 0.25, 0.8021], ["As", "4c", 0.229, 0.25, 0.4184], ["O", "4c", 0.0116, 0.25, 0.4224], ["O", "4c", 0.3087, 0.25, 0.5716], ["O", "8d", 0.2022, 0.5131, 0.8413]], "relaxed_in": "r²SCAN", "starting_structure": "a calculated one from the Materials Project"}, "values": {"sites": {"K": {"Vzz_1e21_V_per_m2": 1.08, "asymmetry": 0.16, "isotope": "39K", "quadrupole_coupling_size_MHz": 1.58, "highest_NQR_line_MHz": 0.792}, "Ba": {"Vzz_1e21_V_per_m2": -8.68, "asymmetry": 0.81, "isotope": "137Ba", "quadrupole_coupling_size_MHz": 49.5, "highest_NQR_line_MHz": 27.4}, "As": {"Vzz_1e21_V_per_m2": 0.96, "asymmetry": 0.61, "Vzz_axis": "at 65° to its shortest bond (to O)", "isotope": "75As", "quadrupole_coupling_size_MHz": 7.2, "highest_NQR_line_MHz": 3.81}, "O1": {"Vzz_1e21_V_per_m2": 12.0, "asymmetry": 0.0, "isotope": "17O", "quadrupole_coupling_size_MHz": 7.42, "highest_NQR_line_MHz": 2.23}, "O2": {"Vzz_1e21_V_per_m2": 11.9, "asymmetry": 0.01, "isotope": "17O", "quadrupole_coupling_size_MHz": 7.34, "highest_NQR_line_MHz": 2.2}, "O3": {"Vzz_1e21_V_per_m2": 11.7, "asymmetry": 0.05, "isotope": "17O", "quadrupole_coupling_size_MHz": 7.22, "highest_NQR_line_MHz": 2.17}}}, "ground_state": {"method": "r²SCAN", "program": "dft", "energy_above_hull_meV_per_atom": 0, "magnetic_order": "none"}, "notes_on_the_results": {"notes": ["By Löwdin's projections, As's p orbital along the axis of Vzz holds 0.70 electrons, and the two across it 0.69 each on average. These counts move charge from anions to cations, so they compare only between sites with like neighbours, and to about 0.03 electron. In our tests an imbalance of under 0.2 electron followed the gradient poorly.", "Where the asymmetry is near 1, Vzz's sign and axis say little."]}, "run_times": {"this_property": ["r²SCAN single point with electric field gradients (28 atoms, 90 k-points): 14 s on 16 vCPUs (AMD EPYC).", "r²SCAN single point (28 atoms, 90 k-points): 17 s on 16 vCPUs (AMD EPYC).", "Together these used 8.3 vCPU-minutes."]}}